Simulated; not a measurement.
{"formula": "AgBiSnS4", "space_group": "Imma", "property": "infrared spectrum", "method": {"name": "r²SCAN+rVV10, from the harmonic vibrations at Γ and the Born charges, with the response to a field in r²SCAN", "program": "dft", "known_error": "In our tests of r²SCAN on 200 measured infrared and Raman lines of 41 crystals, half of the frequencies were within 1.6% and nine in ten within 7%, soft ones worst, but no intensity was compared with a measurement."}, "notes": ["By symmetry, the optical modes are 5Ag + 2B1g + 4B2g + 4B3g, seen in Raman spectra alone; 8B1u + 6B2u + 6B3u, seen in infrared spectra alone; and 4Au, seen in neither.", "Only a few kinds of bond are examined in naming a mode's motion, so it may also stretch others.", "The lines are at their harmonic, transverse frequencies. Stability away from Γ wasn't calculated. Intensities are areas, averaged over directions and for a mole of the formula as it's written. A relative one has the largest as 100, and is null where symmetry forbids the line. Brackets give the direction of the field that is absorbed. Only the main shares of the kinetic energy are given.", "The values leave out spin–orbit coupling.", "The remaining notes are on the crystal's structure and ground state.", "r²SCAN+rVV10 puts Cu's and Ag's filled d levels too high, so such a compound's gap is typically 0.6 to 1.1 eV too narrow, and can close."], "caution": "Some of these results are doubtful; see the notes after them.", "structure": {"cell": {"a": 7.722, "b": 7.891, "c": 11.138}, "sites": [["Ag", "4e", 0, 0.25, 0.6272], ["Bi", "4a", 0, 0, 0], ["Sn", "4c", 0.25, 0.25, 0.25], ["S", "8h", 0, 0.0242, 0.2522], ["S", "8i", 0.2527, 0.25, 0.0222]], "relaxed_in": "r²SCAN+rVV10", "starting_structure": "a calculated one from the Alexandria database"}, "values": {"infrared_active_lines": 20, "strongest_line_cm-1": 195, "its_intensity_km_per_mol": 806, "total_intensity_km_per_mol": 3242, "highest_polar_longitudinal_frequency_cm-1": 317, "lines": [{"frequency_cm-1": 38, "symmetry": "Au", "relative_intensity": null, "raman_active": false, "kinetic_energy": "Bi 73%"}, {"frequency_cm-1": 42, "symmetry": "B2u (∥ b)", "relative_intensity": 0, "raman_active": false, "kinetic_energy": "Bi 73%"}, {"frequency_cm-1": 47, "symmetry": "B3u (∥ a)", "relative_intensity": 0, "raman_active": false, "kinetic_energy": "Sn 53%, Bi 30%, S 15%"}, {"frequency_cm-1": 49, "symmetry": "B2u (∥ b)", "relative_intensity": 0, "raman_active": false, "kinetic_energy": "Ag 55%, Bi 37%"}, {"frequency_cm-1": 56, "symmetry": "B1u (∥ c)", "relative_intensity": 0, "raman_active": false, "kinetic_energy": "Ag 52%, Bi 29%"}, {"frequency_cm-1": 64, "symmetry": "B3u (∥ a)", "relative_intensity": 0, "raman_active": false, "kinetic_energy": "Ag 57%, Sn 34%"}, {"frequency_cm-1": 65, "symmetry": "B3g", "relative_intensity": null, "raman_active": true, "kinetic_energy": "Ag 97%"}, {"frequency_cm-1": 73, "symmetry": "B2g", "relative_intensity": null, "raman_active": true, "kinetic_energy": "Ag 97%"}, {"frequency_cm-1": 74, "symmetry": "Ag", "relative_intensity": null, "raman_active": true, "kinetic_energy": "Ag 97%"}, {"frequency_cm-1": 75, "symmetry": "B1u (∥ c)", "relative_intensity": 0, "raman_active": false, "kinetic_energy": "Bi 63%, Sn 28%"}, {"frequency_cm-1": 77, "symmetry": "Au", "relative_intensity": null, "raman_active": false, "kinetic_energy": "Sn 79%, Bi 17%"}, {"frequency_cm-1": 110, "symmetry": "B2u (∥ b)", "relative_intensity": 63, "raman_active": false, "kinetic_energy": "Bi 38%, S 34%"}, {"frequency_cm-1": 126, "symmetry": "B1u (∥ c)", "relative_intensity": 25, "raman_active": false, "kinetic_energy": "Bi 34%, Sn 30%, Ag 22%"}, {"frequency_cm-1": 139, "symmetry": "B3u (∥ a)", "relative_intensity": 5, "raman_active": false, "kinetic_energy": "Sn 50%, Ag 21%, Bi 18%"}, {"frequency_cm-1": 139, "symmetry": "Au", "relative_intensity": null, "raman_active": false, "kinetic_energy": "S 86%"}, {"frequency_cm-1": 153, "symmetry": "B2u (∥ b)", "relative_intensity": 58, "raman_active": false, "kinetic_energy": "S 57%, Sn 31%"}, {"frequency_cm-1": 171, "symmetry": "B1u (∥ c)", "relative_intensity": 9, "raman_active": false, "kinetic_energy": "Sn 70%, Bi 19%"}, {"frequency_cm-1": 174, "symmetry": "B1g", "relative_intensity": null, "raman_active": true, "kinetic_energy": "S 100%", "motion": "stretches Sn–S"}, {"frequency_cm-1": 183, "symmetry": "B1u (∥ c)", "relative_intensity": 81, "raman_active": false, "kinetic_energy": "S 70%, Sn 17%"}, {"frequency_cm-1": 185, "symmetry": "B2u (∥ b)", "relative_intensity": 0, "raman_active": false, "kinetic_energy": "S 90%"}, {"frequency_cm-1": 188, "symmetry": "B2g", "relative_intensity": null, "raman_active": true, "kinetic_energy": "S 100%", "motion": "stretches Sn–S"}, {"frequency_cm-1": 195, "symmetry": "B3u (∥ a)", "relative_intensity": 100, "raman_active": false, "kinetic_energy": "S 74%, Sn 21%", "motion": "stretches Sn–S"}, {"frequency_cm-1": 210, "symmetry": "B3g", "relative_intensity": null, "raman_active": true, "kinetic_energy": "S 100%"}, {"frequency_cm-1": 218, "symmetry": "B3u (∥ a)", "relative_intensity": 13, "raman_active": false, "kinetic_energy": "S 86%", "motion": "stretches Sn–S"}, {"frequency_cm-1": 224, "symmetry": "B1g", "relative_intensity": null, "raman_active": true, "kinetic_energy": "S 100%"}, {"frequency_cm-1": 224, "symmetry": "Ag", "relative_intensity": null, "raman_active": true, "kinetic_energy": "S 100%"}, {"frequency_cm-1": 228, "symmetry": "Au", "relative_intensity": null, "raman_active": false, "kinetic_energy": "S 94%", "motion": "stretches Sn–S"}, {"frequency_cm-1": 233, "symmetry": "B3g", "relative_intensity": null, "raman_active": true, "kinetic_energy": "S 99%"}, {"frequency_cm-1": 245, "symmetry": "B1u (∥ c)", "relative_intensity": 4, "raman_active": false, "kinetic_energy": "S 91%", "motion": "stretches Sn–S"}, {"frequency_cm-1": 253, "symmetry": "B2g", "relative_intensity": null, "raman_active": true, "kinetic_energy": "S 99%"}, {"frequency_cm-1": 255, "symmetry": "Ag", "relative_intensity": null, "raman_active": true, "kinetic_energy": "S 98%"}, {"frequency_cm-1": 283, "symmetry": "B3g", "relative_intensity": null, "raman_active": true, "kinetic_energy": "S 99%"}, {"frequency_cm-1": 284, "symmetry": "B2g", "relative_intensity": null, "raman_active": true, "kinetic_energy": "S 99%", "motion": "stretches Ag–S and Sn–S"}, {"frequency_cm-1": 285, "symmetry": "B2u (∥ b)", "relative_intensity": 21, "raman_active": false, "kinetic_energy": "S 78%, Sn 18%", "motion": "stretches Sn–S and Ag–S"}, {"frequency_cm-1": 289, "symmetry": "Ag", "relative_intensity": null, "raman_active": true, "kinetic_energy": "S 99%"}, {"frequency_cm-1": 290, "symmetry": "B1u (∥ c)", "relative_intensity": 13, "raman_active": false, "kinetic_energy": "S 85%", "motion": "stretches Ag–S and Sn–S"}, {"frequency_cm-1": 298, "symmetry": "B3u (∥ a)", "relative_intensity": 4, "raman_active": false, "kinetic_energy": "S 82%", "motion": "stretches Sn–S and Ag–S"}, {"frequency_cm-1": 311, "symmetry": "B1u (∥ c)", "relative_intensity": 5, "raman_active": false, "kinetic_energy": "S 89%", "motion": "stretches Ag–S and Sn–S"}, {"frequency_cm-1": 318, "symmetry": "Ag", "relative_intensity": null, "raman_active": true, "kinetic_energy": "S 100%", "motion": "stretches Ag–S"}]}, "ground_state": {"method": "r²SCAN+rVV10", "program": "dft", "energy_above_hull_meV_per_atom": 26, "magnetic_order": "none"}, "notes_on_the_results": {"notes": ["The second strongest line, at 183 cm⁻¹, is 81% as strong as the strongest, so a small error could make them change places.", "The Born charges, as means over directions and each element's atoms, are 1.19 for Ag, 4.54 for Bi, 4.18 for Sn and −2.48 for S. A line's dipole needn't follow from the mean Born charges, since their principal values run from 3.04 to 7.26 for Bi, from 2.98 to 6.29 for Sn and from −3.13 to −1.56 for S."]}, "run_times": {"this_property": ["r²SCAN+rVV10 finite-difference Γ-point phonons with their ground state (14 atoms, 72 k-points): 2.0 min on 16 vCPUs (Intel Xeon).", "r²SCAN DFPT permittivity and Born charges with their ground state (14 atoms, 72 k-points, 6×6×6 k-mesh for the density and further k-points of its own for the field's response): 1.8 min on 16 vCPUs (AMD EPYC).", "Together these used 60 vCPU-minutes."]}}